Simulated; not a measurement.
{"formula": "Rb2Hg(HF2)F4", "space_group": "C2/m", "property": "magnetic ground state among collinear orders", "method": {"name": "r²SCAN", "program": "dft", "known_error": "On insulators without a U in our tests, it told rightly whether a magnet has a net moment or is an antiferromagnet in 124 of 135, missed measured ordered moments by 0.4 μB on average, and gave an order to 9 of 22 that really have none. Its competing phases and elements may have used any of our builds. Put on one zero, their energies agreed within 0.13 meV per atom in nine of ten, but about one magnetic run in fifty ended in another state."}, "notes": ["The moments are spins alone, and a site's is that within a sphere whose radius is about 0.4 of its atom's shortest bond.", "A label such as F1 counts that element's sites, in the structure's order.", "The values with spin–orbit coupling rest on a further run, with no atom moved and the spins started along c. All the others leave it out."], "caution": "Some of these results are doubtful; see the notes after them.", "values": {"magnetic_order": "antiferromagnetic", "kind_of_order_is_decided_in_this_method": false, "net_moment_μB_per_formula_unit": 0.0, "site_moments_μB": {"Hg": [0.33, -0.33], "F1": [0.17, -0.17], "F2": [0.17, -0.17]}, "with_spin_orbit": {"sizes_of_spin_moments_μB": {"Hg": 0.33, "F": {"from": 0.0, "to": 0.17}}}, "without_it_on_the_same_k_points": {"sizes_of_spin_moments_μB": {"Hg": 0.33, "F": {"from": 0.0, "to": 0.17}}}, "list_of_orders": [{"order": "the ground state's order (spins opposed in all of the Hg–Hg pairs at 5.55 Å and half at 6.00 Å)", "energy_meV_per_magnetic_atom": -0.4}, {"order": "spins opposed in none of the Hg–Hg pairs at 5.55 Å and half at 6.00 Å", "energy_meV_per_magnetic_atom": -0.3}, {"order": "spins opposed in none of the Hg–Hg pairs at 5.55 Å and all at 6.00 Å", "energy_meV_per_magnetic_atom": -0.3}, {"order": "spins opposed in all of the Hg–Hg pairs at 5.55 Å and none at 6.00 Å", "energy_meV_per_magnetic_atom": -0.2}, {"order": "parallel spins", "energy_meV_per_magnetic_atom": 0}]}, "structure": {"cell": {"a": 7.24, "b": 9.581, "c": 5.548, "beta": 121.64}, "sites": [["Rb", "4g", 0, 0.2865, 0], ["Hg", "2c", 0, 0, 0.5], ["H", "2d", 0, 0.5, 0.5], ["F", "4h", 0, 0.2144, 0.5], ["F", "4i", 0.1809, 0, 0.9346], ["F", "4i", 0.38, 0, 0.5755]], "relaxed_in": "r²SCAN", "starting_structure": "a calculated one from the Alexandria database"}, "ground_state": {"method": "r²SCAN", "program": "dft", "energy_above_hull_meV_per_atom": 26}, "notes_on_the_results": {"notes": ["By their coarse meshes of k-points, the list's energies can be several meV off.", "The lowest orders that were compared lie within 1 meV per magnetic atom of each other, so in this method the crystal would order only below about 10 K, if at all, unless other pairs of spins couple more strongly.", "The magnetic order is undecided, since the lowest states are too close to rank with confidence. One of them has a net moment of 1.0 μB per formula unit, and the values are for another. Spins are opposed in all of the Hg–Hg pairs at 5.55 Å and in half at 6.00 Å. The spins form alternating (1 1 −1) layers, 4.7 Å apart.", "This is the lowest state found from seven collinear starts. The list's distances and energies, per Hg, are from rougher runs with fewer k-points, on the structure relaxed from parallel spins. With the full k-points, and relaxed only where that promised a gain, this state lies 0.4 meV per Hg below parallel spins. Relaxing this order promised next to no gain, so its structure is the one to which the parallel start relaxed. The gap depends on the order: in r²SCAN and on the same k-points, another state, with a net moment of 1.0 μB per formula unit, has a gap that is 0.09 eV narrower. The list leaves out further states, from +0.1 up.", "At its size, the gap in r²SCAN is typically 20 to 40% too narrow, by our tests, and can be under half the real one."]}}